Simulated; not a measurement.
{"formula": "Ba3ZnO", "space_group": "Pm-3m", "property": "plasma frequency and Fermi velocity", "method": {"name": "r²SCAN+rVV10", "program": "The DFT code and BoltzTraP2 26.3.1", "known_error": "In our tests on 28 metals, its plasma frequencies missed the measured ones by 13% in the median and were mostly too high, most of all in the magnets Fe and FeSn, at 1.7 and 2.6 times the measured."}, "notes": ["BoltzTraP2 interpolated the bands from 175 irreducible k-points. The sums over the Fermi surface are at 300 K, without spin–orbit coupling, averaged over magnetic domains. The plasma frequency is Drude's, unscreened. All electrons are taken to have one mean free path λ, which isn't calculated. Correlations that make electrons heavier are left out.", "These are the figures of the magnetic order that is given, and can change much with that order.", "The remaining notes are on the crystal's structure and ground state.", "r²SCAN+rVV10 can give a metal moments that are too large, or that the real one lacks, and can choose the wrong order."], "caution": "The crystal's structure or ground state is in some doubt; see the notes after the results.", "values": {"plasma_frequency_eV": 1.85, "rms_fermi_velocity_1e5_m_per_s": 2.94, "resistivity_times_mean_free_path_1e-16_ohm_m2": 46.4}, "structure": {"cell": {"a": 5.427}, "sites": [["Ba", "3c", 0, 0.5, 0.5], ["Zn", "1a", 0, 0, 0], ["O", "1b", 0.5, 0.5, 0.5]], "relaxed_in": "r²SCAN+rVV10", "starting_structure": "a calculated one from the Alexandria database"}, "ground_state": {"method": "r²SCAN+rVV10", "program": "dft", "energy_above_hull_meV_per_atom": 52, "magnetic_order": "antiferromagnetic"}, "notes_on_the_results": {"notes": ["On their own k-mesh, these sums have 0.49 states per eV and atom at the Fermi level.", "The remaining notes are on the crystal's structure and ground state.", "In its magnetic order, a distortion strains the crystal by up to 1.1%, which is averaged out in the structure that is given."]}, "run_times": {"this_property": ["r²SCAN+rVV10 single point with band energies, 5 runs (10 atoms, 294 k-points, spin-polarised): from 17 s (bands at 32 k-points) to 61 s (bands at 320 k-points) on 16 vCPUs (AMD EPYC), summing to 3.0 min.", "BoltzTraP2, band interpolation and Boltzmann transport, 3 runs (10 atoms): from 4 s (18 bands, 32 irreducible k-points) to 5 s (20 bands, 175 irreducible k-points) on 4 vCPUs (AMD EPYC), summing to 13 s.", "Together these used 50 vCPU-minutes."]}}